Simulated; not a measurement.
{"fragment": "SiH2CH3", "formula": "SiCH5", "covered_by": "iPr-dad*, 1 in the cell, or 0.7 a nm²", "abbreviations": {"iPr-dad": "1,4-diisopropyl-1,4-diazabutadiene, C8H16N2"}, "face": "CoSi₂(111)", "about": "Part of a network of reactions for the thermal atomic layer deposition of CoSi2 on itself. The slab was cut from the crystal at rev-vdW-DF2's lattice (a = 5.349 Å), and is 10.7 Å thick, with its lowest 50% of atoms held and Si outermost. In rev-vdW-DF2 it had the lowest surface energy of 18 endings of 9 low-index faces that aren't polar, each in its smallest cell, at chemical potentials midway between those of the film's equilibria with its two neighbouring solids. In rev-vdW-DF2's tests of this slab with Cl, CO and an adatom, a finer k-mesh than the energies' moved an energy of adsorption by up to 0.02 eV (1.6%), a wider cell (where the site was the same) by 0.01 eV (1.2%), and more held layers by 0.09 eV (7.5%), where the percentages are of those energies' mean size.", "method": "Plane-wave PAW DFT in our DFT code. rev-vdW-DF2 made the structures and vibrations, from starts that learned potentials proposed, and r²SCAN+rVV10, optB88-vdW and RPBE are single points on those structures. optB88-vdW is close kin to rev-vdW-DF2, so their agreement shows little. RPBE has no dispersion, so it binds large fragments too weakly, to the slab and to each other. A star marks what is adsorbed. Energies are electronic, with no zero-point energy unless they say so. PET-MAD ran with D3 dispersion. The slab is Co48Si96, with its lowest 72 atoms held, in a cell of 1.49 nm² by 27.5 Å, with a dipole correction. Its k-mesh is 2×2 shifted for structures and 3×3 shifted for energies, which are extrapolated from a Gaussian smearing of 0.2 eV. Each energy had a search for lower electronic states. rev-vdW-DF2's also tested for a magnet, and the other methods have spin only where it found one. In a bond or a structure the slab's atoms are marked (s) and the layer's (l), and z is from the slab's highest atom under the layer alone. Atoms count as bonded within 1.22 times the sum of their covalent radii plus 0.1 Å, and hollows of different stacking aren't told apart. Wavenumbers are with the slab held still, so by the reduced mass the stretch of a bond to one of its atoms is too low, by up to about half where that atom is much the lighter. The layer is held still too, so the stretch of a heavy atom's bond to one of its light atoms can be several times too low. The layer's copies are spectators, and whatever the equation names is added to them. Every structure has that same count, which stay whole on the slab but are arranged anew, and its energy is taken against the layer alone, as its own search arranged it, which needn't be the lowest way. What is added can squeeze the spectators into the rest of a small cell, which can cost more than on a wide face at this coverage. Only a metal atom that is added, bare or in a complex, may bond to spectators, and not if one of its ligands is their like. Any other bond to one counts as another species, and so as another step. Whether such a layer would form, or last at a process's temperature, isn't tested here.", "the_layer_alone_in_rev-vdW-DF2": {"copies_by_their_bonds": {"N to 1 Co and 1 Si (×2)": 1}}, "known_errors": ["Against 9 binding energies of H, O and small molecules on Ru, Rh and Ir, derived from measurements, the mean absolute error was 0.33 eV (29% of the mean size) in rev-vdW-DF2, 0.49 (43%) in r²SCAN+rVV10, 0.33 (29%) in optB88-vdW and 0.29 (25%) in RPBE. In rev-vdW-DF2, all of them were too strong. RPBE's error is mostly that of NH₃ and two alkanes, which it binds too weakly or not at all. In rev-vdW-DF2, 7 differences between them of over 0.2 eV (0.61 on average) were 25% off, and 100% had the right sign. So rev-vdW-DF2 missed our pass mark (0.2 eV and 25%, with differences under 50% off and 85% right in sign). Trends between faces are barely tested. No measured case had a halogen, a precursor or a large ligand, or was on Mo or a compound.", "That check is of clean faces. Among spectators only two values were checked, water's binding among O on Ru and CO's barrier to burning among O on Rh (with 0.44 of a layer, against the measured 0.5), and the mean absolute error was 0.18 eV (20% of the mean size) in rev-vdW-DF2, 0.33 (37%) in r²SCAN+rVV10, 0.18 (21%) in optB88-vdW and 0.27 (30%) in RPBE. These are too few for a pass.", "A lower arrangement may exist. A fragment that is no step's reactant has seldom had such a start.", "Of 161 random states and tops on covered faces, a search twice as long from another seed found one lower by over 0.1 eV for 29 (18%), by 1.12 eV at most, and only a higher one for 25. It found one for 1 of the 2 that had none.", "In 14 random cases with no spin in the narrower cells, VASP's r²SCAN+rVV10 gave the saddles' heights over their two ends within 0.008 eV of this program's on average (1.0% of their mean size), and 0.04 eV at worst."], "search": "The learned potential PET-MAD relaxed 68 starts, and then 32 changes to the lowest. Another learned potential relaxed the lowest again. DFT relaxed 4 of the proposed structures.", "reaction": "CH4(g) + SiH4(g) → SiH2CH3* + 1.5 H2(g)", "its_energy_eV": {"covered": {"rev-vdW-DF2": -0.71, "r²SCAN+rVV10": -0.84, "optB88-vdW": -0.66, "RPBE": 0.06, "range": "0.90 eV, 159% of their mean size (0.18 eV without RPBE)", "signs": "differ, but only by RPBE's"}, "clean": {"rev-vdW-DF2": -0.63, "r²SCAN+rVV10": -0.75, "optB88-vdW": -0.58, "RPBE": 0.01}}, "rise_from_the_clean_face_eV": {"rev-vdW-DF2": -0.07, "r²SCAN+rVV10": -0.09, "optB88-vdW": -0.08, "RPBE": 0.05, "range": "0.14 eV, of values near zero (0.02 eV without RPBE)", "signs": "differ, but only by RPBE's"}, "in_rev-vdW-DF2": {"bonded": "Si to 1 Co and 1 Si", "bonded_on_the_clean_face": "Si to 1 Co and 1 Si", "bonds_to_the_slab_Å": {"Si5–Co(s)": [2.38], "Si5–Si(s)": [2.89]}, "own_bonds_Å": {"C1–H2": 1.1, "C1–H3": 1.1, "C1–H4": 1.1, "C1–Si5": 1.9, "Si5–H6": 1.51, "Si5–H7": 1.51}, "bader_charge_e": -0.0, "bader_charges_e": {"C1": -0.69, "H2": 0.0, "H3": 0.01, "H4": 0.01, "Si5": 1.99, "H6": -0.66, "H7": -0.66}, "work_function_eV": {"the_layer_alone": 4.18, "with_it": 4.21}, "wavenumbers_cm-1": "77 86 106 134 178 245 421 630 648 682 845 857 883 1220 1396 1402 2035 2041 2937 3013 3021", "to_the_nearest_spectators_Å": ["H7–H(l) 2.28"], "structure_Å": "C1 0.00 0.00 2.81; H2 -0.18 -0.35 3.84; H3 0.32 1.05 2.85; H4 0.82 -0.59 2.37; Si5 -1.62 -0.18 1.82; H6 -2.29 -1.43 2.35; H7 -2.48 0.95 2.32; Co(s) -1.56 -0.20 -0.56; Si(s) -3.80 -0.20 -0.07; H(l) -4.43 2.12 2.57"}, "notes": ["Some of the clean face's values are from a cell of another width."], "run_times": ["a search for a fragment's layers with the learned potential PET-MAD (274 atoms): 5,647 s on 16 vCPUs (AMD EPYC).", "anneals by molecular dynamics, and relaxations with a learned potential, and not DFT (170 atoms): 119 s on one shared H100.", "relaxations with a learned potential, and not DFT, 2 runs (170 to 177 atoms): 1 to 2 s each on one shared H100.", "rev-vdW-DF2 relaxation of a slab in our DFT code, 9 runs (170 to 177 atoms): 198 to 687 s each on 16 vCPUs (AMD EPYC, Intel Xeon).", "rev-vdW-DF2 single point on a slab in our DFT code, with a search for lower electronic states, 5 runs (170 to 177 atoms): 102 to 1,448 s each on 16 vCPUs (AMD EPYC, Intel Xeon).", "a search for a fragment's poses with the learned potential PET-MAD (151 atoms): 212 s on 16 vCPUs (AMD EPYC).", "a search for a fragment's poses among spectators with the learned potential PET-MAD (177 atoms): 758 s on 16 vCPUs (AMD EPYC).", "r²SCAN+rVV10 single point on a slab in our DFT code, with a search for lower electronic states, 2 runs (170 to 177 atoms): 414 to 453 s each on 16 vCPUs (AMD EPYC, Intel Xeon).", "optB88-vdW single point on a slab in our DFT code, with a search for lower electronic states, 2 runs (170 to 177 atoms): 130 to 233 s each on 16 vCPUs (AMD EPYC, Intel Xeon).", "RPBE single point on a slab in our DFT code, with a search for lower electronic states, 2 runs (170 to 177 atoms): 61 to 236 s each on 16 vCPUs (AMD EPYC, Intel Xeon).", "rev-vdW-DF2 force constants of an adsorbate by finite differences in our DFT code, 2 runs (177 atoms): 807 to 851 s each on 16 vCPUs (Intel Xeon)."]}